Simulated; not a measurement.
{"formula": "Ni6Rh2Pt", "space_group": "C2/m", "property": "magnetic ground state among collinear orders", "method": {"name": "r²SCAN", "program": "dft", "known_error": "On metals of V to Ni other than oxides and halides in our tests, it told rightly whether a magnet has a net moment or is an antiferromagnet in 82 of 96, made strong magnets' net moments 14% too large on average, and gave moments to 13 of 22 that have no magnetic order. Its competing phases and elements may have used any of our builds. Put on one zero, their energies agreed within 0.13 meV per atom in nine of ten, but about one magnetic run in fifty ended in another state."}, "notes": ["The moments are spins alone, and a site's is that within a sphere whose radius is about 0.4 of its atom's shortest bond.", "A label such as Ni1 counts that element's sites, in the structure's order.", "The values with spin–orbit coupling rest on a further run, with no atom moved and the spins started along c. All the others leave it out.", "Moments that are too large can reverse the polarisation's sign, as they do in iron.", "In our tests r²SCAN made most magnetic metals' net moments too large, a few by over half. A weak moment can be several times too large, and even a large one may not be real.", "The magnetic orders were compared without spin–orbit coupling, which is strong on Rh, and can change which is lowest."], "caution": "Some of these results are doubtful; see the notes after them.", "structure": {"cell": {"a": 8.052, "b": 3.66, "c": 7.684, "beta": 107.53}, "sites": [["Ni", "4i", 0.0038, 0, 0.3416], ["Ni", "4i", 0.3361, 0, 0.1177], ["Ni", "4i", 0.3384, 0, 0.4482], ["Rh", "4i", 0.3234, 0, 0.7647], ["Pt", "2a", 0, 0, 0]], "relaxed_in": "r²SCAN", "starting_structure": "a calculated one from the Alexandria database"}, "values": {"magnetic_order": "ferromagnetic", "kind_of_order_is_decided_in_this_method": true, "net_moment_μB_per_formula_unit": 7.28, "magnetisation_T": 0.79, "site_moments_μB": {"Ni1": 0.94, "Ni2": 0.96, "Ni3": 0.94, "Rh": 0.86, "Pt": 0.39}, "spin_polarisation_at_fermi_level_percent": -65, "with_spin_orbit": {"sizes_of_spin_moments_μB": {"Ni": 0.93, "Rh": 0.84, "Pt": 0.37}, "net_spin_moment_μB_per_formula_unit": 7.12}, "without_it_on_the_same_k_points": {"sizes_of_spin_moments_μB": {"Ni": 0.94, "Rh": 0.86, "Pt": 0.38}, "net_spin_moment_μB_per_formula_unit": 7.21}, "list_of_orders": [{"order": "parallel spins", "energy_meV_per_magnetic_atom": 0}, {"order": "spins opposed in all of the Ni1–Ni1 pairs at 2.45 Å, all of the Ni3–Rh pairs at 2.47 Å, all of the Ni3–Ni3 pairs at 2.48 Å, all of the Ni1–Ni3 pairs at 2.52 Å and none at 2.57 Å (0.7 μB on Rh)", "energy_meV_per_magnetic_atom": 63}, {"order": "spins opposed in none of the Ni1–Ni1 pairs at 2.45 Å, none of the Ni3–Ni3 pairs at 2.48 Å, none of the Ni1–Ni3 pairs at 2.52 Å and all at 2.57 Å (0.7 μB on Ni, 0.1 μB on Rh and 0.2 μB on Pt)", "energy_meV_per_magnetic_atom": 70}]}, "ground_state": {"method": "r²SCAN", "program": "dft", "energy_above_hull_meV_per_atom": 20}, "notes_on_the_results": {"notes": ["By their coarse meshes of k-points, the list's energies can be several meV off.", "The polarisation is averaged over about 0.1 eV, and is negative since it favours the minority spin.", "This is the lowest state found from 45 collinear starts. The list's distances and energies, per Ni or Rh atom, are from rougher runs with fewer k-points, on the structure relaxed from parallel spins. With the two compared states relaxed and with the full k-points, the best other state lies 61 meV per Ni or Rh atom higher. The list leaves out further states, from +80 up."]}}